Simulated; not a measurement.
{"formula": "C9H13N3O3", "space_group": "P-1", "property": "effective masses", "method": {"name": "r²SCAN+rVV10 without spin–orbit coupling or phonons, as the bare bands' conductivity masses, averaged over each edge's carriers at 300 K", "program": "The DFT code and BoltzTraP2 26.3.1"}, "notes": ["A carrier's mass is the harmonic mean over directions.", "The distance to the next band is the least at one k-point, among the states within 0.1 eV of the edge.", "A density-of-states mass gives the effective density of states at 300 K, and can lie under the conductivity mass where a band isn't parabolic.", "Values are capped at 50 mₑ. A heavier mass is only rough, and the interpolation's noise can make it far too light.", "Coordinates of k are in the reciprocal axes of the conventional cell.", "The remaining notes are on the crystal's structure and ground state.", "In a crystal of molecules, the gap in r²SCAN+rVV10 was typically 35 to 45% narrower than by G₀W₀ in our tests."], "caution": "The crystal's structure or ground state is in some doubt; see the notes after the results.", "values": {"electron_mass_mₑ": 6.1, "electron_masses_by_direction_mₑ": {"along b": 2.1, "at 2° from the normal to the bc plane": "over 50", "normal to the ab plane": "over 50"}, "electron_density_of_states_mass_mₑ": 8.8, "effective_density_of_conduction_states_at_300_K_per_cm3": 6.6e+20, "conduction_bottom_at": "near k = (0.25, −0.46, 0.42)", "distance_to_the_next_conduction_band_eV": 0.04, "hole_mass_mₑ": 19, "hole_masses_by_direction_mₑ": {"at 3° from a": 7.5, "at 3° from the normal to the ac plane": 45, "at 2° from the normal to the ab plane": "over 50"}, "hole_density_of_states_mass_mₑ": 12, "effective_density_of_valence_states_at_300_K_per_cm3": 9.9e+20, "valence_top_at": "zone-boundary point k = (0.5, 0.5, 0)", "distance_to_the_next_valence_band_eV": 0.0}, "structure": {"cell": {"a": 5.023, "b": 5.194, "c": 18.216, "alpha": 88.01, "beta": 87.61, "gamma": 84.07}, "sites": [["C", "2i", 0.0507, 0.1969, 0.0829], ["C", "2i", 0.1662, 0.1555, 0.4112], ["C", "2i", 0.2313, 0.2101, 0.3306], ["C", "2i", 0.2033, 0.257, 0.1437], ["C", "2i", 0.1074, 0.432, 0.6672], ["C", "2i", 0.2581, 0.5667, 0.2412], ["C", "2i", 0.1665, 0.6441, 0.9368], ["C", "2i", 0.1651, 0.4946, 0.5867], ["C", "2i", 0.2365, 0.4161, 0.8963], ["H", "2i", 0.1109, 0.0958, 0.2973], ["H", "2i", 0.1179, 0.0215, 0.0543], ["H", "2i", 0.1983, 0.9485, 0.4245], ["H", "2i", 0.0452, 0.3836, 0.5527], ["H", "2i", 0.234, 0.7767, 0.2355], ["H", "2i", 0.2963, 0.2563, 0.4451], ["H", "2i", 0.15, 0.224, 0.6786], ["H", "2i", 0.2889, 0.6824, 0.9822], ["H", "2i", 0.2409, 0.5332, 0.7], ["H", "2i", 0.4427, 0.1511, 0.3178], ["H", "2i", 0.4662, 0.4934, 0.2309], ["H", "2i", 0.3774, 0.445, 0.5729], ["H", "2i", 0.5112, 0.8941, 0.118], ["O", "2i", 0.1078, 0.7645, 0.5704], ["O", "2i", 0.4109, 0.123, 0.1647], ["O", "2i", 0.4466, 0.2574, 0.9169], ["N", "2i", 0.1096, 0.4777, 0.1793], ["N", "2i", 0.1729, 0.4865, 0.3136], ["N", "2i", 0.1026, 0.3566, 0.8403]], "relaxed_in": "r²SCAN+rVV10", "starting_structure": "a measured one from the Crystallography Open Database"}, "ground_state": {"method": "r²SCAN+rVV10", "program": "dft", "energy_above_hull_meV_per_atom": 246, "magnetic_order": "none"}, "notes_on_the_results": {"notes": ["Electrons, whose edge lies at a point near k = (0.25, −0.46, 0.42): 2.10 mₑ along b, 64 at 2° from the normal to the bc plane and 27000 normal to the ab plane, with a harmonic mean of 6.09. Their density-of-states mass, with all bands and valleys, is 8.81 mₑ. At the edge's own wavevector, the next band lies 0.07 eV higher. Among the states within 0.1 eV of the edge, that vertical distance falls to about 0.04 eV.", "Holes, whose edge lies at the zone-boundary point k = (0.5, 0.5, 0): 7.49 mₑ at 3° from a, 45.1 at 3° from the normal to the ac plane and 200 at 2° from the normal to the ab plane, with a harmonic mean of 18.7. Their density-of-states mass, with all bands and valleys, is 11.6 mₑ. At the edge's own wavevector, the next band lies 0.03 eV lower. Among the states within 0.1 eV of the edge, that vertical distance falls to zero.", "The remaining notes are on the crystal's structure and ground state.", "The crystal's relaxation moved far from the starting structure.", "Its volume ends 8% smaller than in the measured structure from which it began. The calculation leaves out thermal and zero-point expansion."], "on_the_method": {"known_error": "We have no test on crystals of molecules or on bands as narrow as its electrons' and holes', whose masses depend strongly on the functional, and whose real carriers often hop as small polarons."}}, "run_times": {"this_property": ["r²SCAN+rVV10 single point with band energies, 5 runs (56 atoms, 24 k-points): from 5 s (bands at 1 k-point) to 60 s (bands at 320 k-points) on 16 vCPUs, summing to 2.1 min.", "BoltzTraP2, band interpolation and Boltzmann transport (56 atoms, 6 bands, 307 irreducible k-points): 4 s on 4 vCPUs (Intel Xeon).", "Together these used 34 vCPU-minutes."]}}